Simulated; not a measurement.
{"formula": "AgBiZrS4", "space_group": "Imma", "property": "orbital make-up of the electronic states", "method": {"name": "r²SCAN, with Löwdin's projections of the states", "program": "our DFT code", "known_error": "In our tests on 61 crystals, our DFT code and VASP agreed within 0.05 eV on a centre and 1 point on a share nine times in ten, but another choice of orbitals often changes a share by 10 to 60% of itself, and typically moves a centre by 0.1 eV, or by 0.3 for an early metal's d and 0.7 for a metal's p."}, "notes": ["Our DFT code projects the states on free atoms' orbitals, made orthogonal by Löwdin's method, and our own script averages over energy, so counts and shares are approximate.", "A shell's centre is the mean energy of the middle 80% of its filled states, over all its element's atoms, and its marks are the means around their 10% and 90% points. Its count includes its share of the bonds, so a formally empty shell has one too.", "Energies are from the valence-band top, and states are counted down to −12 eV, or −17 for Bi 6s, Bi 6p, Zr 4d and S 3p. A shell may have gaps between its marks, so its centre is a mean and needn't be a level. Weight in a distant band can pull a mark far out, and the centre too.", "The shares of the highest filled and the lowest empty state are means over any states that are degenerate with them. Those within 0.3 eV can differ, since a flatter band nearby can outweigh that state.", "The rest of the states lies in shells that aren't named, such as most elements' outer s, or in no orbital, as between the atoms. Most metals' empty p shells aren't projected on, so their neighbours' counts and shares take in part of that weight.", "These states are calculated without spin–orbit coupling, which would split Bi 6p.", "The remaining notes are on the crystal's structure and ground state.", "r²SCAN puts Cu's and Ag's filled d levels too high, so such a compound's gap is typically 0.6 to 1.1 eV too narrow, and can close."], "values": {"filled_shells": {"Ag 4d": {"electrons_per_atom": 9.8, "centre_eV": -3.08, "lower_mark_eV": -4.3, "upper_mark_eV": -1.3}, "Bi 6s": {"electrons_per_atom": 2.0, "centre_eV": -10.03, "lower_mark_eV": -13.9, "upper_mark_eV": -2.3}, "Bi 6p": {"electrons_per_atom": 2.1, "centre_eV": null, "lower_mark_eV": null, "upper_mark_eV": -2.2}, "Zr 4d": {"electrons_per_atom": 2.5, "centre_eV": null, "lower_mark_eV": null, "upper_mark_eV": -1.1}, "S 3p": {"electrons_per_atom": 4.7, "centre_eV": -2.77, "lower_mark_eV": -4.6, "upper_mark_eV": -0.8}}, "shares_within_0.3_eV_of_the_valence_band_top_percent": {"S 3p": 73, "Bi 6s": 12, "Ag 4d": 7, "Zr 4d": 5, "Bi 6p": 1, "the rest": 2}, "shares_within_0.3_eV_of_the_conduction_band_bottom_percent": {"Zr 4d": 74, "S 3p": 10, "Ag 4d": 1, "the rest": 14}, "shares_of_the_highest_filled_state_percent": {"S 3p": 77, "Bi 6s": 13, "Ag 4d": 8, "the rest": 2}, "shares_of_the_lowest_empty_state_percent": {"Zr 4d": 76, "S 3p": 5, "Ag 4d": 1, "the rest": 18}}, "structure": {"cell": {"a": 7.638, "b": 7.91, "c": 11.264}, "sites": [["Ag", "4e", 0, 0.25, 0.6313], ["Bi", "4a", 0, 0, 0], ["Zr", "4c", 0.25, 0.25, 0.25], ["S", "8h", 0, 0.0256, 0.2476], ["S", "8i", 0.2458, 0.25, 0.477]], "relaxed_in": "r²SCAN", "starting_structure": "a calculated one from the Alexandria database"}, "ground_state": {"method": "r²SCAN", "program": "our DFT code", "energy_above_hull_meV_per_atom": 0, "magnetic_order": "none"}, "notes_on_the_results": {"notes": ["Part of Bi 6p lies far down, among the s bands, which pull its lower mark down to −12.7 eV, and can pull its centre too, which comes out at −4.85 eV, so neither is given as a value.", "Part of Zr 4d lies far down, among the s bands, which pull its lower mark down to −10.3 eV, and can pull its centre too, which comes out at −3.54 eV, so neither is given as a value."]}, "run_times": {"this_property": ["Our DFT code, r²SCAN single point with density of states (14 atoms, 5×5×5 k-mesh, 10×10×10 k-mesh for the density of states): 30 s on 16 vCPUs (AMD EPYC)."]}}